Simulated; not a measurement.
{"molecule": "AsOF3", "what": "The cross section and rate for the ionisation of trifluorooxoarsenic by electrons, with its polarisability, in the gas", "formula": "AsF3O", "about": "Each species is calculated as one molecule in vacuum, in its lowest form found. Molecules are chosen to fill series, and some have never been made.", "series": ["The ions of MOF3, in the gas", "The ions of As(O)X3, in the gas", "The ions of AsOFₙ, in the gas"], "method": {"structure": "The lowest form found of the neutral, a singlet, from starts that the learned potential OrbMol-v2 proposed. It was relaxed in ωB97X-D3(BJ), in PySCF.", "cross_section": "The binary-encounter-Bethe (BEB) model of Kim and Rudd (Phys. Rev. A 50, 3954), a formula with no fitted constant, on the binding and kinetic energies of Hartree–Fock orbitals from PySCF 2.15.1. Those are in def2-TZVP. The level with the largest share (99%) of the orbital that ωB97X-D3(BJ)'s ion lacks is moved to ωB97M-V's vertical ionisation energy, as is any that lies above that, and the others keep Hartree–Fock's energies, which are often too deep. The rates depend strongly on those levels, so they're rougher than the peak. It's the total over all the ions that a collision gives, but leaves out excitation followed by autoionisation. Orbitals of like energies are listed together. Atoms beyond Ne have that basis uncontracted, and SBKJC core potentials, after Huo and Kim (Chem. Phys. Lett. 319, 576). Ionisation from those cores is left out.", "on_G₀W₀'s_levels": "The same sum, on ωB97X-D3(BJ)'s orbitals in that basis, with their binding energies from PySCF's G₀W₀ (density-fitted, by analytic continuation), and with no level moved. Each estimates a band of the photoelectron spectrum, without spin–orbit coupling, though beyond about 20 eV a real band often breaks up into satellites. Levels that DFT puts deeper than 40 eV only keep DFT's energies, and are marked so. A level's make-up is Löwdin's, in the free atoms' orbitals.", "dipole_and_polarisability": "ωB97M-V without its VV10 term, in PySCF, with all electrons in x2c-TZVPPall and diffuse functions. The polarisability is the electronic part alone, from the dipole in small static fields."}, "checks_against_measurements": ["On 13 measured peak cross sections of main-group molecules (etchants, CO2 and halides of Si, Ga, Ge and Sn), BEB on Hartree–Fock's levels is off by a mean of 1.54 Å² (20.6%), and it misses the limits that were set beforehand (20% in values, 50% in their differences, and 85% of those with the right sign). Its mean signed error is -9.8%, and its largest is 3.71 Å². Its differences between related molecules are 38% off, and 10 of the 11 that are clearly not zero have the right sign. On those 13, BEB on G₀W₀'s levels is off by 22.7%, and misses the limits too. On 7 more (alcohols, oxides of nitrogen and C2H2), which are too few to judge, the two are off by 12.5% and 20.6%, or 16.1% and 19.5% with a rough value for SiMe4.", "The rates, and the cross sections away from the peak, aren't checked.", "On 240 measured photoelectron bands up to 20 eV, of 50 small closed-shell molecules with no metal (matched in order), G₀W₀ is off by a mean of 0.24 eV (1.6%) and at most 1.0 eV, which passes the limit of 3% that was set beforehand. On 58 measured first bands of closed shells, many with heavy atoms, G₀W₀ is off by a mean of 0.15 eV (1.3%) and at most 0.5 eV, which passes the limit of 3% that was set beforehand. Radicals' aren't checked.", "On 16 measured polarisabilities (of hydrides, halides, three metallocenes and OsO4), ωB97M-V is off by a mean of 0.31 Å³ (3.6%), which passes the limit of 6% that was set beforehand, as do its trends. It had no case like this one, so this counts as unchecked."], "vertical_ionisation_energy_eV": {"ωB97M-V": 12.86, "PBE0-D3(BJ)": 12.78, "r²SCAN-D4": 12.74, "B2GP-PLYP-D3(BJ)": 12.99, "CCSD(T)": 13.02}, "Hartree–Fock_orbitals_[binding_eV,kinetic_eV,electrons]": [[14.6, 59.2, 4, "moved to the ionisation energy"], [16.7, 64.2, 2], [19.3, 88.4, 6], [20.2, 82.4, 4], [20.9, 75.7, 2], [21.7, 72.5, 4], [25.2, 63.9, 2], [36.5, 69.8, 2], [45.0, 105.1, 4], [46.1, 94.8, 2], [560.6, 794.7, 2], [717.7, 1013.4, 6]], "BEB_cross_section_Å²": {"15 eV": 0.214, "20 eV": 0.806, "30 eV": 2.73, "50 eV": 5.02, "70 eV": 6.03, "100 eV": 6.51, "200 eV": 5.99, "500 eV": 3.96, "1000 eV": 2.52}, "its_peak": {"eV": 113, "Å²": 6.54}, "BEB_rate_coefficient_for_Maxwellian_electrons_m³_per_s": {"kT = 2 eV": {"value": 2.8e-17, "with_the_methods'_highest_and_lowest_ionisation_energies": [2.5e-17, 2.9e-17]}, "kT = 3 eV": {"value": 3.5e-16, "with_the_methods'_highest_and_lowest_ionisation_energies": [3.3e-16, 3.7e-16]}, "kT = 5 eV": {"value": 3.5e-15, "with_the_methods'_highest_and_lowest_ionisation_energies": [3.3e-15, 3.5e-15]}, "kT = 10 eV": {"value": 2.6e-14, "with_the_methods'_highest_and_lowest_ionisation_energies": [2.6e-14, 2.7e-14]}}, "on_G₀W₀'s_levels": {"G₀W₀_levels_[binding_eV,kinetic_eV,electrons,make-up]": [[13.2, 61.6, 4, "86% O 2p"], [15.4, 70.7, 2, "56% O 2p, 30% F 2p"], [16.9, 89.5, 6, "99% F 2p"], [17.7, 82.8, 4, "99% F 2p"], [18.5, 72.5, 2, "77% F 2p"], [19.6, 72.8, 4, "80% F 2p"], [22.8, 66.1, 2, "55% F 2p"], [31.2, 69.9, 2, "68% O 2s"], [38.8, 105.9, 4, "90% F 2s"], [39.9, 91.6, 2, "78% F 2s"], [524.0, 793.9, 2, "100% O 1s", "DFT's"], [675.7, 1012.9, 6, "100% F 1s", "DFT's"]], "BEB_cross_section_Å²": {"15 eV": 0.169, "20 eV": 1.06, "30 eV": 3.35, "50 eV": 5.91, "70 eV": 6.98, "100 eV": 7.45, "200 eV": 6.77, "500 eV": 4.43, "1000 eV": 2.81}, "its_peak": {"eV": 109, "Å²": 7.47}, "BEB_rate_coefficient_for_Maxwellian_electrons_m³_per_s": {"kT = 2 eV": 2.7e-17, "kT = 3 eV": 3.9e-16, "kT = 5 eV": 4.1e-15, "kT = 10 eV": 3.2e-14}, "agreement": "Its first level, at 13.16 eV, is 2% above ωB97M-V's vertical ionisation energy. Its peak is 14% above that on Hartree–Fock's levels, and its rate at kT = 3 eV is 12% above theirs."}, "in_ωB97M-V": {"dipole_moment_D": 1.28, "mean_polarisability_Å³": 4.82}, "atoms_in_ωB97X-D3(BJ)_Å": "As 0.000 0.000 0.000; O 0.392 -1.538 -0.006; F -0.025 0.821 -1.467; F 0.950 1.061 0.896; F -1.518 0.433 0.581", "run_times": ["ωB97X-D3(BJ) relaxations of a neutral species, with its vibrations, and its single points in four functionals and with spin–orbit coupling, and its ions at that structure, its Hartree–Fock orbitals and its dipole in small fields, in PySCF (5 atoms): 233 s on 4 vCPUs (AMD EPYC).", "ωB97X-D3(BJ) single points of a neutral and its cation, with the neutral's Hartree–Fock orbitals and G0W0 levels, in PySCF (5 atoms): 46 s on 4 vCPUs (AMD EPYC)."]}